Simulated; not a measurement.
{"formula": "C14H13NO4", "space_group": "Pc", "property": "effective masses", "method": {"name": "r²SCAN+rVV10 without spin–orbit coupling or phonons, as the bare bands' conductivity masses, averaged over each edge's carriers at 300 K", "program": "The DFT code and BoltzTraP2 26.3.1"}, "notes": ["A carrier's mass is the harmonic mean over directions.", "The distance to the next band is the least at one k-point, among the states within 0.1 eV of the edge.", "Values are capped at 50 mₑ. A heavier mass is only rough, and the interpolation's noise can make it far too light.", "Coordinates of k are in the reciprocal axes of the conventional cell.", "The remaining notes are on the crystal's structure and ground state.", "In a crystal of molecules, the gap in r²SCAN+rVV10 was typically 35 to 45% narrower than by G₀W₀ in our tests."], "structure": {"cell": {"a": 6.369, "b": 12.889, "c": 7.19, "beta": 100.13}, "sites": [["C", "2a", 0, 0.0214, 0], ["C", "2a", 0.0277, 0.1622, 0.5077], ["C", "2a", 0.066, 0.3051, 0.0314], ["C", "2a", 0.2119, 0.0289, 0.0886], ["C", "2a", 0.2269, 0.3577, 0.9769], ["C", "2a", 0.2395, 0.1542, 0.5984], ["C", "2a", 0.2452, 0.4707, 0.9793], ["C", "2a", 0.2699, 0.1395, 0.1144], ["C", "2a", 0.3359, 0.0577, 0.6398], ["C", "2a", 0.48, 0.3933, 0.4184], ["C", "2a", 0.6317, 0.3611, 0.5942], ["C", "2a", 0.8779, 0.3505, 0.0997], ["C", "2a", 0.9033, 0.0739, 0.4568], ["C", "2a", 0.9147, 0.1276, 0.964], ["H", "2a", 0.3309, 0.2241, 0.6369], ["H", "2a", 0.3576, 0.3156, 0.9343], ["H", "2a", 0.3315, 0.3495, 0.3993], ["H", "2a", 0.5003, 0.0524, 0.7105], ["H", "2a", 0.5506, 0.3848, 0.292], ["H", "2a", 0.5616, 0.376, 0.7194], ["H", "2a", 0.6643, 0.2781, 0.589], ["H", "2a", 0.7385, 0.0808, 0.3865], ["H", "2a", 0.7828, 0.4029, 0.6078], ["H", "2a", 0.7643, 0.2907, 0.1216], ["H", "2a", 0.7982, 0.408, 0.0009], ["H", "2a", 0.9326, 0.3916, 0.2329], ["H", "2a", 0.9596, 0.2387, 0.4775], ["O", "2a", 0.1182, 0.4671, 0.5224], ["O", "2a", 0.4308, 0.4975, 0.9265], ["O", "2a", 0.4375, 0.177, 0.1891], ["O", "2a", 0.7398, 0.1548, 0.8851], ["N", "2a", 0.0832, 0.1956, 0.0365]], "relaxed_in": "r²SCAN+rVV10", "starting_structure": "a measured one from the Crystallography Open Database"}, "values": {"electron_mass_mₑ": 10, "electron_masses_by_direction_mₑ": {"at 14° from the normal to the bc plane": 4.5, "at 14° from c": 16, "along b": "over 50"}, "electron_density_of_states_mass_mₑ": 12, "effective_density_of_conduction_states_at_300_K_per_cm3": 9.9e+20, "conduction_bottom_at": "near k = (0.19, 0.04, −0.48)", "distance_to_the_next_conduction_band_eV": 0.0, "hole_mass_mₑ": 4.9, "hole_masses_by_direction_mₑ": {"along b": 2.8, "at 3° from c": 4.5, "at 3° from the normal to the bc plane": 26}, "hole_density_of_states_mass_mₑ": 4.5, "effective_density_of_valence_states_at_300_K_per_cm3": 2.4e+20, "valence_top_at": "zone-boundary point k = (0.5, 0, 0)", "distance_to_the_next_valence_band_eV": 0.03}, "ground_state": {"method": "r²SCAN+rVV10", "program": "dft", "energy_above_hull_meV_per_atom": 203, "magnetic_order": "none"}, "notes_on_the_results": {"notes": ["Electrons, whose edge lies at a point near k = (0.19, 0.04, −0.48): 4.46 mₑ at 14° from the normal to the bc plane, 15.9 at 14° from c and over 5900 along b, with a harmonic mean of 10.4. Their density-of-states mass, with all bands and valleys, is 11.6 mₑ. At the edge's own wavevector, the next band lies 0.12 eV higher. Among the states within 0.1 eV of the edge, that vertical distance falls to zero."], "on_the_method": {"known_error": "We have no test on crystals of molecules or on bands as narrow as its electrons' and holes', whose masses depend strongly on the functional, and whose real carriers often hop as small polarons."}}, "run_times": {"this_property": ["r²SCAN+rVV10 single point with band energies, 6 runs (64 atoms, 18 k-points): from 9 s (bands at 1 k-point) to 79 s (bands at 320 k-points) on 16 vCPUs (AMD EPYC), summing to 5.2 min.", "BoltzTraP2, band interpolation and Boltzmann transport (64 atoms, 6 bands, 508 irreducible k-points): 3 s on 4 vCPUs (AMD EPYC).", "Together these used 84 vCPU-minutes."]}}